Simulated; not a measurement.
{"formula": "CoCuSb", "space_group": "P4/nmm", "property": "Mössbauer parameters", "of": {"nucleus": "121Sb"}, "method": {"name": "r²SCAN", "program": "dft", "known_error": "In our tests its isomer shifts missed 16 measured ones by 0.5 mm/s on average, and its quadrupole couplings missed 83 measured ones of various elements, three of them Sb's, by 10% in the median."}, "notes": ["The parameters are for atoms at rest. Velocities are for the γ ray of 37.13 keV. The coupling is eQVzz, for the ground level's tabulated quadrupole moment Q of −543 mb (Stone, IAEA, INDC(NDS)-0833, 2021).", "The hyperfine field rests on the calculated magnetic order, leaves out its orbital and dipolar parts, and isn't given as a value. At Sb in Pd₂MnSb it was 15% too large (Phys. Rev. C 13, OSTI 7362589).", "The isomer shift is against InSb, from the density at the nucleus by a straight line that is fitted to the measured shifts of 16 sites. In our tests that line put InSb itself at +0.47 mm/s, and not at zero. How well it ranks similar crystals hasn't been tested.", "Spin–orbit coupling is left out, which can move the gradients at and beside Sb. In our tests it moved some heavy elements' by next to nothing, and Bi's in Bi₂Se₃ by over half.", "The gradients are those of the magnetic state, whose order, uneven filling of the orbitals or slight distortion can give a site a gradient or an asymmetry that the structure's symmetry forbids.", "The remaining notes are on the crystal's structure and ground state.", "r²SCAN puts the magnetic metals Cr, Fe and Co too low in energy beside many of their compounds, so one that has been made can seem unstable, most of all where that element is among its competing phases.", "r²SCAN can give a metal moments that are too large, or that the real one lacks, and can choose the wrong order."], "structure": {"origin_choice": 2, "cell": {"a": 3.948, "c": 6.004}, "sites": [["Co", "2a", 0.75, 0.25, 0], ["Cu", "2c", 0.25, 0.25, 0.2726], ["Sb", "2c", 0.25, 0.25, 0.7136]], "relaxed_in": "r²SCAN", "starting_structure": "a calculated one from the Alexandria database"}, "values": {"sites": {"Sb": {"isomer_shift_mm_per_s": 0.65, "quadrupole_coupling_mm_per_s": 5.34, "Vzz_1e21_V_per_m2": -12.2, "asymmetry": 0, "Vzz_axis": "along c (towards a neighbouring Cu)", "contact_hyperfine_field_T": null}}}, "ground_state": {"method": "r²SCAN", "program": "dft", "energy_above_hull_meV_per_atom": 126, "magnetic_order": "ferromagnetic"}, "notes_on_the_results": {"notes": ["At Sb the calculation gives a contact hyperfine field of +11.9 T, counted as positive along the crystal's net spin moment.", "By Löwdin's projections, Sb's valence shell holds 1.72 s and 3.77 p electrons, of which the p orbital along the axis of Vzz holds 1.33 electrons, and the two across it 1.22 each on average. These counts move charge from anions to cations, so they compare only between sites with like neighbours, and to about 0.03 electron. In our tests an imbalance of under 0.2 electron followed the gradient poorly. In a few test crystals an s electron was worth about −19 mm/s of shift, and a p electron +1."]}, "run_times": {"this_property": ["r²SCAN single point with electric field gradients, 2 runs (6 atoms, spin-polarised): 36 s (2,016 k-points) and 62 s (4,050 k-points) on 16 vCPUs (AMD EPYC).", "r²SCAN single point (6 atoms, 1,024 k-points, spin-polarised): 87 s on 4 vCPUs (AMD EPYC).", "Together these used 32 vCPU-minutes."]}}